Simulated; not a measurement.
{"formula": "LaMnIrGe2", "space_group": "I-4m2", "property": "electric field gradients and quadrupole couplings", "method": {"name": "r²SCAN", "program": "dft", "known_error": "These runs use the DFT code's usual PAW data, as the ground state did."}, "notes": ["The gradients are for atoms at rest. Vzz is the tensor's principal value of largest size. A coupling is the size of eQVzz/h, for the isotope's tabulated quadrupole moment Q (Stone, IAEA, INDC(NDS)-0833, 2021).", "Spin–orbit coupling is left out, which can move the gradients at and beside Ir. In our tests it moved some heavy elements' by next to nothing, and Bi's in Bi₂Se₃ by over half.", "The gradients are those of the magnetic state, whose order, uneven filling of the orbitals or slight distortion can give a site a gradient or an asymmetry that the structure's symmetry forbids. Where it makes a site's atoms differ, the largest is given. An NQR line leaves out the hyperfine field of that order, which would split it.", "The remaining notes are on the crystal's structure and ground state.", "r²SCAN can give a metal moments that are too large, or that the real one lacks, and can choose the wrong order."], "caution": "Some of these results are doubtful; see the notes after them.", "structure": {"cell": {"a": 4.147, "c": 10.955}, "sites": [["La", "2a", 0, 0, 0], ["Mn", "2c", 0, 0.5, 0.25], ["Ir", "2d", 0, 0.5, 0.75], ["Ge", "4e", 0, 0, 0.3793]], "relaxed_in": "r²SCAN", "starting_structure": "a calculated one from the Alexandria database"}, "values": {"sites": {"La": {"Vzz_1e21_V_per_m2": -4.09, "asymmetry": 0.4, "isotope": "139La", "quadrupole_coupling_size_MHz": 20.4, "highest_NQR_line_MHz": 4.29}, "Mn": {"Vzz_1e21_V_per_m2": 0.59, "asymmetry": 0.39, "isotope": "55Mn", "quadrupole_coupling_size_MHz": 4.73, "highest_NQR_line_MHz": 1.38}, "Ir": {"Vzz_1e21_V_per_m2": 0.69, "asymmetry": 0.12, "Vzz_axis": "at 21° to its shortest bond (to Ge)", "isotope": "191Ir", "quadrupole_coupling_size_MHz": 13.5, "highest_NQR_line_MHz": 6.79}, "Ge": {"Vzz_1e21_V_per_m2": 7.95, "asymmetry": 0.64, "isotope": "73Ge", "quadrupole_coupling_size_MHz": 37.7, "highest_NQR_line_MHz": 6.06}}}, "ground_state": {"method": "r²SCAN", "program": "dft", "energy_above_hull_meV_per_atom": 0, "magnetic_order": "antiferromagnetic"}, "notes_on_the_results": {"notes": ["By Löwdin's projections in the DFT code, Ir's d orbitals hold 8.11 electrons, and dxy + dx²−y² − (dxz + dyz)/2 − dz² is −0.01, with z along the axis of Vzz. These counts move charge from anions to cations, so they compare only between sites with like neighbours, and to about 0.03 electron. A positive imbalance makes Vzz more positive, but uneven p orbitals, which aren't counted, often outweigh it.", "The gradient at Ir is less sure than the known error says.", "At La, Mn and Ge, a coarser mesh of k-points may change the gradient by up to a quarter, or by 0.04 × 10²¹ V/m² where it is small.", "The remaining notes are on the crystal's structure and ground state.", "In its magnetic order, a distortion shifts atoms by up to 0.01 Å, which is averaged out in the structure that is given."]}, "run_times": {"this_property": ["r²SCAN single point with electric field gradients (10 atoms, 2,160 k-points, spin-polarised): 2.1 min on 16 vCPUs (Intel Xeon).", "r²SCAN single point with electric field gradients on a coarser k-mesh as a check (10 atoms, 972 k-points, spin-polarised): 89 s on 16 vCPUs (Intel Xeon).", "r²SCAN single point (10 atoms, 480 k-points, spin-polarised): 41 s on 16 vCPUs (AMD EPYC).", "Together these used 68 vCPU-minutes."]}}